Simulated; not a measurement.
{"formula": "Na3LiBe2H8", "space_group": "P-3m1", "property": "electric field gradients and quadrupole couplings", "method": {"name": "r²SCAN", "program": "dft", "known_error": "In our tests on 74 crystals, 83 quadrupole couplings of various elements lay typically 10% from the measured ones, and within 25% four times in five, though small ones can be far off."}, "notes": ["The gradients are for atoms at rest. Vzz is the tensor's principal value of largest size. A coupling is the size of eQVzz/h, for the isotope's tabulated quadrupole moment Q (Stone, IAEA, INDC(NDS)-0833, 2021). A site's number counts its element's sites in the structure's order.", "Our tests had no ²H.", "The remaining notes are on the crystal's structure and ground state.", "The gap in r²SCAN is typically 20 to 30% too narrow, by our tests."], "structure": {"cell": {"a": 4.971, "c": 6.362}, "sites": [["Na", "1a", 0, 0, 0], ["Na", "2d", "1/3", "2/3", 0.3287], ["Li", "1b", 0, 0, 0.5], ["Be", "2d", "1/3", "2/3", 0.7705], ["H", "2d", "1/3", "2/3", 0.9899], ["H", "6i", 0.1778, 0.8222, 0.6841]], "relaxed_in": "r²SCAN", "starting_structure": "a calculated one from the Alexandria database"}, "values": {"sites": {"Na1": {"Vzz_1e21_V_per_m2": -0.186, "asymmetry": 0.0, "Vzz_axis": "along c", "isotope": "23Na", "quadrupole_coupling_size_MHz": 0.469, "highest_NQR_line_MHz": 0.234}, "Na2": {"Vzz_1e21_V_per_m2": -0.192, "asymmetry": 0.0, "Vzz_axis": "along c (towards a neighbouring H)", "isotope": "23Na", "quadrupole_coupling_size_MHz": 0.484, "highest_NQR_line_MHz": 0.242}, "Li": {"Vzz_1e21_V_per_m2": -0.025, "asymmetry": 0.0, "isotope": "7Li", "quadrupole_coupling_size_MHz": 0.024, "highest_NQR_line_MHz": 0.012}, "Be": {"Vzz_1e21_V_per_m2": -0.28, "asymmetry": 0.0, "isotope": "9Be", "quadrupole_coupling_size_MHz": 0.363, "highest_NQR_line_MHz": 0.182}, "H1": {"Vzz_1e21_V_per_m2": 1.17, "asymmetry": 0.0, "isotope": "2H", "quadrupole_coupling_size_MHz": 0.081, "highest_NQR_line_MHz": 0.061}, "H2": {"Vzz_1e21_V_per_m2": 0.94, "asymmetry": 0.04, "isotope": "2H", "quadrupole_coupling_size_MHz": 0.065, "highest_NQR_line_MHz": 0.049}}}, "ground_state": {"method": "r²SCAN", "program": "dft", "energy_above_hull_meV_per_atom": 8, "magnetic_order": "none"}, "run_times": {"this_property": ["r²SCAN single point with electric field gradients (14 atoms, 288 k-points): 7 s on 4 vCPUs (Intel Xeon)."]}}